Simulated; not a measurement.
{"formula": "Lu3Ga5O12", "space_group": "Ia-3d", "property": "point defect", "of": {"defect": "F on O's site"}, "method": {"name": "r²SCAN supercell at one k-point, searched from several starting structures in PBEsol, corrected for its size, and set against HSE06's band edges", "program": "VASP 6.6.1, with our DFT code for the band edges and the permittivity, and pydefect 0.10.1 for the correction"}, "notes": ["Charges from +1 to −1 were calculated, in a supercell of 80 atoms whose images lie 10.5 Å apart. There, at one mean-value k-point, away from Γ, VASP relaxed eleven defect structures with PBEsol, and then, with r²SCAN, the best at each charge that the defect held. A relaxation stops, often at its first step in the second functional, once it is predicted to gain under 4 meV more in the first or 8 meV in the second, and that gain is counted. One that runs out of steps may have up to 50 meV left. The size correction (after Kumagai and Oba) uses a static permittivity of 13.2.", "The remaining notes are on the crystal's structure and ground state.", "The gap in r²SCAN is typically 20 to 30% too narrow, by our tests."], "caution": "Some of these results are doubtful; see the notes after them.", "structure": {"cell": {"a": 12.172}, "sites": [["Lu", "24c", 0.125, 0, 0.25], ["Ga", "16a", 0, 0, 0], ["Ga", "24d", 0.375, 0, 0.25], ["O", "96h", 0.0266, 0.0569, 0.6505]], "relaxed_in": "r²SCAN", "starting_structure": "a calculated one from the Materials Project"}, "values": {"host_band_gap_eV": 5.2, "stable_charges": [1, 0], "further_charges_may_be_stable": true, "transition_levels": [{"charges": "+1/0", "above_valence_band_eV": null, "below_conduction_band_eV": null}], "formation_energy_with_fermi_level_at_valence_band_top_eV": {"+1": -2.73, "0": null, "-1": 7.63}, "formation_energy_with_fermi_level_in_mid_gap_eV": -0.12, "growth_for_these_energies": {"favours_the_defect": "most", "chemical_potentials_from_elements_at_0_K_eV": {"F": -4.26, "O": -3.36}, "in_equilibrium_with": ["solid GaO from our own calculations", "solid Lu₃O₂F₅ from the Materials Project"]}, "unpaired_electrons": {"+1": 0, "0": 1}}, "ground_state": {"method": "r²SCAN", "program": "our DFT code", "energy_above_hull_meV_per_atom": 0, "magnetic_order": "none"}, "notes_on_the_results": {"notes": ["Aligned by the mean electrostatic potential, HSE06's valence-band top lies 0.84 eV below r²SCAN's, and its conduction-band bottom 0.33 eV above r²SCAN's, whose gap is 4.04 eV with the supercell's settings. Unless it is said below, a deep level stays put while those edges move, so its depth changes by that edge's shift.", "It isn't known whether the defect can turn negative.", "At a charge of +1, it has 2 Ga at 1.93 to 2.16 Å and 2 Lu at 2.44 to 2.62 Å, where O had 2 Ga at 1.84 to 1.99 Å and 2 Lu at 2.31 to 2.39 Å. At a charge of 0 the defect has the localised electron. 39% of its orbital is on one Ga, with 27% in all on three O and 9% on one F nearby. The Ga's 3 bonds to O, of 1.80 Å, lengthen by between 0.08 and 0.11 Å, and its bond to F, of 1.93 Å, lengthens by 0.27 Å.", "At a charge of −1 it or the atoms near it can rearrange, but the best such structure that was found misses being stable by 0.06 eV where it comes nearest: it has 2 Lu at 2.13 to 2.27 Å, 2 Ga at 2.24 to 2.36 Å and 1 O at 2.32 Å, where O had 2 Ga at 1.84 to 1.99 Å and 2 Lu at 2.31 to 2.39 Å (of which 1 Ga is now 2.90 Å away), and lies 1.3 Å off the site, and one O atom has moved 1.0 Å away from the defect's site.", "At a charge of −1 the extra electrons spread widely from each of the search's usual starting structures that settled in PBEsol, whose conduction band lies too low. So four distorted starting structures were relaxed again at a k-point where that band lies 1.17 eV higher. The lowest structure that kept those electrons localised was relaxed in r²SCAN at the usual k-point, and kept them there too.", "These further numbers aren't settled. The distortion that traps the electron costs 1.59 eV, so that its light would peak at 3.51 eV.", "At a charge of 0 the electron is loosely trapped. In our tests such ones came out up to 1.1 eV deeper than in HSE06, so that charge's energy and levels aren't settled.", "These numbers aren't settled, and are only for information. With the Fermi level at the valence-band top, the formation energy came out at 2.37 eV at a charge of 0. A localised carrier's energy is from an orbital of the distorted cell without it, and moves with its band edge from r²SCAN to HSE06. Counted from the valence-band top, the runs put the level (+1/0) at 5.10 eV.", "F₂ and O₂ are taken as no richer than at 1000 K and 1 bar, and all else is at 0 K. With the Fermi level less than 2.73 eV above the valence-band top its energy is below zero, so it would form until it had pushed the Fermi level back.", "Only the nearest neighbours are listed, so longer bonds may be left out. HSE06 often makes so wide a gap too narrow, by a few tenths of an eV or, in the widest, by over 2 eV, so levels may lie further from one edge or both than is given, and one just inside the true gap may be missed. The edges' error also passes into the formation energies of charged states, and of those with a shallow or localised carrier."], "on_the_method": {"known_error": "Twenty donors' levels were 0.15 eV from measured ones on average, but the seven deeper than 0.1 eV were 0.4 off and the worst 1.4; formation energies were 0.5 eV off for Schottky and Frenkel pairs, nearly all in halides, and a like calculation of neutral oxygen vacancies was 0.8 eV off."}}, "run_times": {"this_property": ["Our DFT code, r²SCAN single point (80 atoms, 3×3×3 k-mesh): 17 s on 16 vCPUs (AMD EPYC).", "Our DFT code, HSE06 single point (80 atoms, 2×2×2 k-mesh): 3.9 min on 32 vCPUs (AMD EPYC).", "Our DFT code, r²SCAN single point with band energies (80 atoms, 3×3×3 k-mesh, bands at 4 k-points): 20 s on 16 vCPUs (AMD EPYC).", "Our DFT code, r²SCAN DFPT Γ-point phonons, permittivity and Born charges with their ground state (80 atoms, 3×3×3 k-mesh, further k-points of its own for the field's response): 8.7 min on 16 vCPUs (AMD EPYC).", "pydefect, finite-size charge corrections, 15 runs: 2 to 3 s each on 4 vCPUs, summing to 31 s.", "Its runs, timed or not, include those on the perfect crystal, and any on an element, but not those behind its hull of competing phases."]}}